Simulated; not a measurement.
{"formula": "TiP4O12", "space_group": "C2/c", "property": "Bader charges", "method": {"name": "r²SCAN, with Bader's analysis of the density", "program": "our DFT code", "known_error": "In our tests on over 100 crystals, our DFT code's and VASP's mean charges of an element differed by 0.01 e in the median, and by about 0.3 e at most, in perchlorates, where our DFT code's match a calculation with all the electrons."}, "notes": ["Sites are numbered by element in the order of the structure's list, and are given only where an element's atoms differ by 0.05 e or more.", "A Bader charge is not an oxidation state: in a salt it's usually smaller, and in an alloy it also counts how the atoms share the space.", "Our own script averages the atoms' charges, and gives any maximum of the density on a bond between two like atoms of a non-metal or metalloid to those atoms.", "The remaining notes are on the crystal's structure and ground state.", "The gap in r²SCAN is typically 20 to 30% too narrow, by our tests."], "caution": "The crystal's structure or ground state is in some doubt; see the notes after the results.", "values": {"mean_charges_e": {"Ti": 2.5, "P": 3.89, "O": -1.5}, "charges_of_unlike_sites_e": {"P1": 3.92, "P2": 3.86, "O1": -1.44, "O2": -1.47, "O3": -1.6, "O4": -1.6, "O5": -1.43, "O6": -1.49}, "mean_basin_volumes_Å3": {"Ti": 6.8, "P": 2.9, "O": 16.0}}, "structure": {"cell": {"a": 11.85, "b": 8.28, "c": 10.081, "beta": 119.85}, "sites": [["Ti", "4e", 0, 0.0497, 0.25], ["P", "8f", 0.0015, 0.258, 0.9749], ["P", "8f", 0.2004, 0.4863, 0.1915], ["O", "8f", 0.0257, 0.2142, 0.3991], ["O", "8f", 0.0328, 0.1207, 0.9029], ["O", "8f", 0.1134, 0.3536, 0.657], ["O", "8f", 0.118, 0.3826, 0.0366], ["O", "8f", 0.1811, 0.0393, 0.317], ["O", "8f", 0.2175, 0.4082, 0.3294]], "relaxed_in": "r²SCAN", "starting_structure": "a calculated one from the Materials Project"}, "ground_state": {"method": "r²SCAN", "program": "our DFT code", "energy_above_hull_meV_per_atom": 23, "magnetic_order": "none"}, "notes_on_the_results": {"notes": ["The remaining notes are on the crystal's structure and ground state.", "Another structure of this formula, one from the Materials Project in space group Pbcn, lies 5 meV per atom below the crystal."]}, "run_times": {"this_property": ["Our DFT code, r²SCAN single point with Bader charges (34 atoms, 100 k-points): 24 s on 16 vCPUs (AMD EPYC)."]}}